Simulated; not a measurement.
{"material": "Cd(0001) on SrSnO₃(001) (orthorhombic perovskite structure)", "family": "metal films on oxides and halides", "design": {"metal": "Cd(0001)", "substrate": "SrSnO3(001)"}, "interface": "Cd(0001) on SrSnO₃(001) (orthorhombic perovskite structure)", "metal_structure": "hcp", "model": "A clean film on a clean face, at 0 K. It is strained to a common cell with at least six of its atoms to a layer, and never to a smaller one or a multiple of that, even where the two lattices match, so it usually meets the face at many different sites. The work of adhesion is the work to part them, or twice the metal's surface energy if that is less. The contact angle follows from it by the Young–Dupré equation.", "method": "r²SCAN+rVV10 with PAW at 450 eV, in the DFT code. The learned potential PET-MAD searched for the face's reconstruction and the film's placing, and DFT relaxed the lowest that it found, with the ceramic's lower half held and the film's outer layers rigid. There is no dipole correction. Each material's crystal and surface energy, and an insulator's band edges, were calculated once beforehand, and aren't among this design's timed runs.", "check_against_measurements": {"summary": "The work of adhesion was compared with published wetting, mostly read at second hand (Harding 1970, Ogino 1973, Li 1992, Gladkikh 2015, and others). Nearly all is of liquid drops, whose works were divided by 0.78, the median ratio of the liquids' measured tensions to the calculated surface energies. On 46 pairs, changes were 0.73 J/m² off, against 0.84 for predicting none, but changes of substrate alone were no better than predicting none, and Fe, Co and Ni on silica came out about 1 J/m² too low. So the least change is supported only for a change of metal. A single contact angle, fitted to all pairs, does better, at 0.60. Pairs that reacted in the laboratory were left out, though some are allowed here, such as Ti on MgO. The angle was not scored, and the height and the barrier are unchecked. Three pairs that were found later, on Y₂O₃ and BaTiO₃, were missed by 0.4 to 0.6 J/m², and leave those figures nearly as they are. Only 16 of the listed crystals were compared, so the rest are unchecked, as are films of Sb, Bi and compounds.", "properties": {"work of adhesion": {"bar": "missed, with an error in a change of 0.73 J/m² where at most 0.45 was allowed, and 73% of signs right where 80% were needed", "least_change_taken_as_resolved": "0.8 J/m²"}}, "failed": {"a work of adhesion's change between two substrates": "an error in a change of 0.68 J/m², against a bar of 0.45 and 0.60 for predicting no change"}}, "warnings": ["A barrier below about 1 eV may be no barrier at all, since r²SCAN's Fermi level stops near its own conduction edge, which lies up to 0.8 eV below HSE06's."], "work_of_adhesion_J_per_m2": 0.78, "work_to_part_J_per_m2": 0.78, "work_to_part_before_sides_relax_J_per_m2": 1.06, "work_to_part_by_PET_MAD_J_per_m2": 0.68, "given_back_as_sides_relax_J_per_m2": {"film": 0.13, "ceramic": 0.15}, "contact_angle_degrees": 45, "metal_surface_energy_J_per_m2": 0.46, "ceramic_surface_energy_mean_of_both_faces_J_per_m2": 1.62, "first_layer_above_highest_ceramic_atom_angstrom": 2.33, "first_layer_to_nearest_ceramic_atom": {"Cd–O": {"least_angstrom": 2.26, "mean_angstrom": 2.96, "film_atoms": 12, "film_atoms_near_the_least": 6, "near_means_within_angstrom": 0.35}, "Cd–Sr": {"least_angstrom": 3.61, "mean_angstrom": 3.88, "film_atoms": 12, "film_atoms_near_the_least": 7, "near_means_within_angstrom": 0.35}, "Cd–Sn": {"least_angstrom": 3.42, "mean_angstrom": 3.96, "film_atoms": 12, "film_atoms_near_the_least": 6, "near_means_within_angstrom": 0.35}}, "in_the_top_angstrom_of_a_cell_of_the_bare_face": "3 O and 2 Sr", "area_angstrom2": 92.2, "film_principal_strains": [0.0458, -0.0378], "angle_as_laid_between_film_shortest_in_plane_bond_and_face_shortest_repeat_degrees": 0.0, "k_mesh": [5, 2, 1], "electron_barrier_with_HSE06_edges_eV": 0.29, "ceramic_HSE06_gap_on_its_mesh_eV": 3.64, "barrier_range_over_the_middle_atoms_eV": 0.35, "barrier_definition": "The bulk's HSE06 conduction edge, lined up on the electrostatic potential at the slab's middle atoms, less the slab's r²SCAN+rVV10 Fermi level. The range is the span of those atoms' line-ups. That span is between single sites of a thin, relaxed slab, and isn't the mean's error. In 173 test designs the innermost atoms alone moved the mean by at most about 0.25 eV.", "bulk_HSE06_and_r2SCAN_edges_seconds_on_16_CPUs": 79, "crystals": ["SrSnO₃ is indexed in Pnma, with a = 5.713 Å, b = 8.066 Å, c = 5.703 Å, as DFT relaxed it. It started from the Crystallography Open Database's entry 9014162, which PET-MAD relaxed first."], "structure_relaxed_by_PET_MAD": {"cell_angstrom": [[5.713, 0.0, 0.0], [0.0, 16.132, 0.0], [0.0, 0.0, 32.729]], "elements": ["O", "O", "O", "O", "O", "O", "Sr", "Sr", "Sn", "Sn", "Sn", "Sn", "Sr", "Sr", "O", "O", "O", "O", "O", "O", "O", "O", "O", "O", "O", "O", "Sr", "Sr", "Sn", "Sn", "Sn", "Sn", "Sr", "Sr", "O", "O", "O", "O", "O", "O", "O", "O", "O", "O", "O", "O", "Sr", "Sr", "Sn", "Sn", "Sn", "Sn", "Sr", "Sr", "O", "O", "O", "O", "O", "O", "O", "O", "O", "O", "O", "O", "Sr", "Sr", "Sn", "Sn", "Sn", "Sn", "Sr", "Sr", "O", "O", "O", "O", "O", "O", "Cd", "Cd", "Cd", "Cd", "Cd", "Cd", "Cd", "Cd", "Cd", "Cd", "Cd", "Cd", "Cd", "Cd", "Cd", "Cd", "Cd", "Cd", "Cd", "Cd", "Cd", "Cd", "Cd", "Cd", "Cd", "Cd", "Cd", "Cd", "Cd", "Cd", "Cd", "Cd", "Cd", "Cd", "Cd", "Cd", "Cd", "Cd", "Cd", "Cd", "Cd", "Cd", "Cd", "Cd", "Cd", "Cd", "Cd", "Cd"], "positions_angstrom": [[4.584, 3.951, 5.5], [4.584, 12.017, 5.5], [4.584, 0.073, 5.5], [4.584, 8.139, 5.5], [2.585, 6.045, 6.09], [2.585, 14.111, 6.09], [0.027, 2.012, 6.402], [0.027, 10.078, 6.402], [2.982, 16.078, 6.592], [2.982, 8.012, 6.592], [2.982, 4.078, 6.592], [2.982, 12.145, 6.592], [5.703, 6.045, 6.175], [5.703, 14.112, 6.175], [2.601, 2.013, 6.692], [2.601, 10.079, 6.692], [1.198, 4.247, 7.628], [1.198, 12.313, 7.628], [1.197, 7.845, 7.628], [1.197, 15.911, 7.628], [3.991, 4.28, 8.316], [3.991, 12.346, 8.316], [3.99, 7.815, 8.317], [3.99, 15.881, 8.317], [5.606, 2.014, 8.949], [5.606, 10.08, 8.949], [2.68, 6.046, 9.419], [2.68, 14.113, 9.419], [0.018, 0.004, 9.339], [0.018, 8.07, 9.339], [0.018, 4.025, 9.338], [0.018, 12.091, 9.338], [2.989, 2.015, 9.396], [2.989, 10.081, 9.396], [0.127, 6.048, 9.71], [0.127, 14.114, 9.71], [1.616, 3.747, 10.606], [1.616, 11.813, 10.606], [1.616, 0.286, 10.606], [1.616, 8.352, 10.606], [4.521, 3.77, 11.077], [4.518, 11.831, 11.07], [4.519, 0.261, 11.071], [4.52, 8.324, 11.078], [2.978, 6.048, 11.918], [2.979, 14.114, 11.917], [0.156, 2.006, 12.173], [0.155, 10.088, 12.174], [2.87, 0.0, 12.249], [2.86, 8.068, 12.246], [2.862, 4.027, 12.246], [2.871, 12.094, 12.25], [5.56, 6.045, 12.133], [5.568, 14.11, 12.152], [2.719, 2.015, 12.668], [2.719, 10.079, 12.672], [1.183, 4.365, 13.423], [1.2, 12.423, 13.428], [1.178, 7.728, 13.418], [1.197, 15.804, 13.423], [4.009, 4.246, 14.016], [4.063, 12.33, 13.994], [4.005, 7.845, 14.016], [4.06, 15.9, 13.995], [5.491, 2.018, 14.872], [5.489, 10.075, 14.871], [2.754, 6.045, 15.258], [2.806, 14.113, 15.226], [0.086, 16.106, 15.069], [0.046, 8.025, 15.046], [0.049, 4.068, 15.05], [0.085, 12.119, 15.073], [2.928, 2.033, 15.132], [2.928, 10.064, 15.138], [5.395, 6.045, 15.688], [5.506, 14.116, 15.723], [1.642, 3.893, 16.235], [1.738, 11.956, 16.193], [1.743, 0.132, 16.184], [1.639, 8.199, 16.228], [3.83, 8.65, 18.858], [6.68, 8.627, 18.364], [4.758, 11.427, 18.81], [3.156, 14.104, 19.152], [7.636, 11.482, 18.394], [5.973, 14.068, 18.166], [4.78, 16.776, 18.838], [3.874, 19.566, 18.886], [7.646, 16.671, 18.387], [6.7, 19.482, 18.352], [5.204, 22.147, 18.224], [8.046, 22.145, 19.104], [5.067, 7.759, 21.659], [7.903, 7.84, 21.562], [6.482, 10.461, 21.176], [5.016, 13.157, 21.57], [3.62, 10.46, 21.699], [7.842, 13.091, 21.783], [6.489, 15.808, 21.298], [5.068, 18.51, 21.681], [3.618, 15.847, 21.756], [7.907, 18.495, 21.315], [6.449, 21.188, 21.54], [3.613, 21.202, 21.746], [3.606, 8.5, 24.443], [6.463, 8.5, 24.443], [5.034, 11.189, 24.443], [3.606, 13.878, 24.443], [7.891, 11.189, 24.443], [6.463, 13.878, 24.443], [5.034, 16.566, 24.443], [3.606, 19.255, 24.443], [7.891, 16.566, 24.443], [6.463, 19.255, 24.443], [5.034, 21.944, 24.443], [7.891, 21.944, 24.443], [5.034, 7.604, 27.229], [7.891, 7.604, 27.229], [6.463, 10.293, 27.229], [5.034, 12.982, 27.229], [3.606, 10.293, 27.229], [7.891, 12.982, 27.229], [6.463, 15.67, 27.229], [5.034, 18.359, 27.229], [3.606, 15.67, 27.229], [7.891, 18.359, 27.229], [6.463, 21.048, 27.229], [3.606, 21.048, 27.229]]}, "structure_relaxed_by_DFT": {"cell_angstrom": [[5.713, 0.0, 0.0], [0.0, 16.132, 0.0], [0.0, 0.0, 32.729]], "elements": ["O", "O", "O", "O", "O", "O", "Sr", "Sr", "Sn", "Sn", "Sn", "Sn", "Sr", "Sr", "O", "O", "O", "O", "O", "O", "O", "O", "O", "O", "O", "O", "Sr", "Sr", "Sn", "Sn", "Sn", "Sn", "Sr", "Sr", "O", "O", "O", "O", "O", "O", "O", "O", "O", "O", "O", "O", "Sr", "Sr", "Sn", "Sn", "Sn", "Sn", "Sr", "Sr", "O", "O", "O", "O", "O", "O", "O", "O", "O", "O", "O", "O", "Sr", "Sr", "Sn", "Sn", "Sn", "Sn", "Sr", "Sr", "O", "O", "O", "O", "O", "O", "Cd", "Cd", "Cd", "Cd", "Cd", "Cd", "Cd", "Cd", "Cd", "Cd", "Cd", "Cd", "Cd", "Cd", "Cd", "Cd", "Cd", "Cd", "Cd", "Cd", "Cd", "Cd", "Cd", "Cd", "Cd", "Cd", "Cd", "Cd", "Cd", "Cd", "Cd", "Cd", "Cd", "Cd", "Cd", "Cd", "Cd", "Cd", "Cd", "Cd", "Cd", "Cd", "Cd", "Cd", "Cd", "Cd", "Cd", "Cd"], "positions_angstrom": [[4.584, 3.951, 5.5], [4.584, 12.017, 5.5], [4.584, 0.073, 5.5], [4.584, 8.139, 5.5], [2.585, 6.045, 6.09], [2.585, 14.111, 6.09], [0.027, 2.012, 6.402], [0.027, 10.078, 6.402], [2.982, 16.078, 6.592], [2.982, 8.012, 6.592], [2.982, 4.078, 6.592], [2.982, 12.145, 6.592], [5.703, 6.045, 6.175], [5.703, 14.112, 6.175], [2.601, 2.013, 6.692], [2.601, 10.079, 6.692], [1.198, 4.247, 7.628], [1.198, 12.313, 7.628], [1.197, 7.845, 7.628], [1.197, 15.911, 7.628], [3.991, 4.28, 8.316], [3.991, 12.346, 8.316], [3.99, 7.815, 8.317], [3.99, 15.881, 8.317], [5.606, 2.014, 8.949], [5.606, 10.08, 8.949], [2.68, 6.046, 9.419], [2.68, 14.113, 9.419], [0.018, 0.004, 9.339], [0.018, 8.07, 9.339], [0.018, 4.025, 9.338], [0.018, 12.091, 9.338], [2.989, 2.015, 9.396], [2.989, 10.081, 9.396], [0.127, 6.048, 9.71], [0.127, 14.114, 9.71], [1.616, 3.747, 10.606], [1.616, 11.813, 10.606], [1.616, 0.286, 10.606], [1.616, 8.352, 10.606], [4.511, 3.758, 11.033], [4.497, 11.82, 11.017], [4.5, 0.269, 11.017], [4.512, 8.326, 11.034], [2.978, 6.04, 11.862], [2.96, 14.109, 11.879], [0.146, 1.985, 12.204], [0.141, 10.103, 12.212], [2.879, -0.011, 12.254], [2.87, 8.052, 12.243], [2.869, 4.029, 12.244], [2.873, 12.095, 12.261], [5.549, 6.04, 12.164], [5.566, 14.094, 12.214], [2.754, 2.016, 12.625], [2.752, 10.065, 12.623], [1.185, 4.341, 13.377], [1.196, 12.363, 13.419], [1.192, 7.724, 13.378], [1.191, 15.852, 13.383], [4.044, 4.273, 13.953], [4.115, 12.339, 13.907], [4.046, 7.793, 13.949], [4.107, 15.871, 13.918], [5.532, 2.023, 14.82], [5.544, 10.034, 14.803], [2.802, 6.035, 15.303], [2.901, 14.093, 15.27], [0.131, 16.113, 15.089], [0.086, 8.008, 15.033], [0.083, 4.06, 15.036], [0.115, 12.084, 15.133], [2.977, 2.026, 15.107], [2.979, 10.05, 15.102], [5.452, 6.034, 15.661], [5.585, 14.122, 15.698], [1.705, 3.887, 16.174], [1.87, 11.945, 16.125], [1.858, 0.124, 16.11], [1.712, 8.182, 16.172], [3.787, 8.627, 18.719], [6.639, 8.598, 18.291], [4.91, 11.351, 18.473], [3.348, 14.057, 18.954], [7.777, 11.419, 18.315], [6.187, 14.053, 18.118], [4.937, 16.753, 18.666], [3.783, 19.464, 18.749], [7.794, 16.671, 18.325], [6.646, 19.422, 18.275], [5.191, 22.085, 18.211], [8.03, 22.101, 18.931], [5.067, 7.754, 21.474], [7.904, 7.823, 21.377], [6.478, 10.452, 21.029], [5.038, 13.124, 21.349], [3.631, 10.456, 21.467], [7.867, 13.076, 21.545], [6.494, 15.792, 21.226], [5.057, 18.496, 21.432], [3.626, 15.829, 21.49], [7.897, 18.496, 21.356], [6.45, 21.182, 21.343], [3.624, 21.195, 21.513], [3.61, 8.563, 24.123], [6.467, 8.563, 24.123], [5.039, 11.252, 24.123], [3.61, 13.94, 24.123], [7.895, 11.252, 24.123], [6.467, 13.94, 24.123], [5.039, 16.629, 24.123], [3.61, 19.318, 24.123], [7.895, 16.629, 24.123], [6.467, 19.318, 24.123], [5.039, 22.007, 24.123], [7.895, 22.007, 24.123], [5.039, 7.667, 26.908], [7.895, 7.667, 26.908], [6.467, 10.355, 26.908], [5.039, 13.044, 26.908], [3.61, 10.355, 26.908], [7.895, 13.044, 26.908], [6.467, 15.733, 26.908], [5.039, 18.422, 26.908], [3.61, 15.733, 26.908], [7.895, 18.422, 26.908], [6.467, 21.11, 26.908], [3.61, 21.11, 26.908]]}, "run_times": ["search of a film's placings with PET-MAD (128 atoms): 114 s on 16 vCPUs (AMD EPYC).", "r²SCAN+rVV10 relaxation of a slab, 5 runs (48 to 128 atoms): 108 to 830 s each on 16 vCPUs (AMD EPYC, Intel Xeon).", "r²SCAN+rVV10 levels of a slab (128 atoms): 183 s on 16 vCPUs (AMD EPYC)."]}